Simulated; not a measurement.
{"formula": "CaPt2Zn9", "space_group": "I4_1/amd", "property": "orbital make-up of the electronic states", "method": {"name": "r²SCAN, with Löwdin's projections of the states", "program": "our DFT code", "known_error": "In our tests on 61 crystals, our DFT code and VASP agreed within 0.05 eV on a centre and 1 point on a share nine times in ten, but another choice of orbitals often changes a share by 10 to 60% of itself, and typically moves a centre by 0.1 eV, or by 0.3 for an early metal's d and 0.7 for a metal's p."}, "notes": ["Our DFT code projects the states on free atoms' orbitals, made orthogonal by Löwdin's method, and our own script averages over energy, so counts and shares are approximate.", "A shell's centre is the mean energy of the middle 80% of its filled states, over all its element's atoms, and its marks are the means around their 10% and 90% points. Its count includes its share of the bonds, so a formally empty shell has one too.", "In our tests against measurement (in arXiv:1505.05245 and arXiv:2007.11150), r²SCAN put the d states of Zn and Cd 1.6 to 3.2 eV too high.", "Energies are from the Fermi level, and states are counted down to −12 eV, or −17 for Zn 3d. A shell may have gaps between its marks, so its centre is a mean and needn't be a level. Weight in a distant band can pull a mark far out, and the centre too.", "Densities of states are of both spins, and are converged to about 5%, except beside narrow peaks and in dips. Those at the Fermi level are averaged over about 0.1 eV, so beside a steep edge they take in its tail.", "The empty d shell of Ca is projected on for the shares, and not for the counts.", "The d shell of Ca is wide enough to take in part of the neighbours' states, so its weight at the Fermi level can be too high.", "These states are calculated without spin–orbit coupling, which would split Pt 5d."], "caution": "Some of these results are doubtful; see the notes after them.", "structure": {"origin_choice": 2, "cell": {"a": 10.508, "c": 6.899}, "sites": [["Ca", "4a", 0, 0.75, 0.125], ["Pt", "8d", 0, 0, 0.5], ["Zn", "4b", 0, 0.25, 0.375], ["Zn", "32i", 0.1219, 0.041, 0.1795]], "relaxed_in": "r²SCAN", "starting_structure": "a calculated one from the Alexandria database"}, "values": {"filled_shells": {"Pt 5d": {"electrons_per_atom": 9.4, "centre_eV": -3.57, "lower_mark_eV": -6.1, "upper_mark_eV": -2.1}, "Zn 3d": {"electrons_per_atom": 10.0, "centre_eV": -7.57, "lower_mark_eV": -8.2, "upper_mark_eV": -7.0}}, "states_at_the_fermi_level_per_eV_per_atom": 0.49, "mean_states_per_eV_per_atom_in_ranges_from_the_fermi_level": {"−1.5 to 0 eV": 0.32, "−0.3 to 0 eV": 0.42, "0 to 0.3 eV": 0.41, "0 to 1.5 eV": 0.25}, "shares_at_the_fermi_level_percent": {"Ca 3d": 14, "Pt 5d": 10, "Zn 3d": 2, "the rest": 74}, "states_at_the_fermi_level_per_eV_per_atom_of_its_element": {"Ca 3d": 0.81, "Pt 5d": 0.3, "Zn 3d": 0.01}}, "ground_state": {"method": "r²SCAN", "program": "our DFT code", "energy_above_hull_meV_per_atom": 10, "magnetic_order": "none"}, "notes_on_the_results": {"notes": ["Within 1.5 eV of the Fermi level the density of states, per eV and atom and averaged over about 0.1 eV, is highest (0.49) at the Fermi level. Within 1.5 eV of the Fermi level it is lowest (0.16) at +1.20 eV.", "The rest of the states lies in shells that aren't named, such as most elements' outer s, or in no orbital, as between the atoms. At the Fermi level it is so large that the named shells are a poor description. Most metals' empty p shells aren't projected on, so their neighbours' counts and shares take in part of that weight."]}, "run_times": {"this_property": ["Our DFT code, r²SCAN single point with density of states, 2 runs (24 atoms, 6×6×6 k-mesh, 12×12×12 k-mesh for the density of states): 64 s to 2.4 min each on 16 vCPUs.", "Of these, the runs added for the analysis of the shells (methods run: r²SCAN) used 38 vCPU-minutes.", "Of these, the runs added for the analysis of the Fermi level (methods run: r²SCAN) used 17 vCPU-minutes.", "A calculation may also rest on runs that weren't added for it."]}}